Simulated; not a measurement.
{"formula": "Pb2ZrTiO6", "space_group": "R3m", "property": "a dopant's or impurity's charge states, levels and formation energy", "of": {"defect": "Ni on Ti's site"}, "series": ["Guests on Ti's site in Pb2ZrTiO6 (R3m)", "Ni on Ti's site in different crystals"], "results": {"r²SCAN": {"method": {"name": "r²SCAN supercell at one k-point, searched from several starting structures in PBEsol, corrected for its size, and set against HSE06's band edges, with the energies of the states that are stable or nearly so from a larger supercell of 130 atoms", "program": "VASP 6.6.1 for the supercells and the alignment of the band edges, and our DFT code for the host's permittivities, gap in HSE06 and competing phases, with our own scripts for the search, the relaxations and the size correction", "known_error": "As it's run here, against 45 measured levels of 3d metals on a site (19 in Si or Ge), this method was 0.21 eV off on average, or 17% of the gap (101% at worst), and mostly too high, where guessing mid-gap is 24% off. Any that it didn't find in the gap (8) count as at its edge. That missed our pass mark, since it often mistook the change from one guest to another. As it's run here, 30 levels of 3d metals were 0.19 eV from measured ones on average, or 22% of their mean depth, and mostly too high. Any that it didn't find in the gap (1) count as at its edge. The tests of the method as it's run here weren't blind: the calculation, and our rules for which values count, were refined after results on those cases had been seen, though nothing was fitted to them. With earlier builds and no larger supercell, a blind test passed our mark on 28 levels of Ti to Cu, nearly all in tetrahedral semiconductors, whose depths were 0.18 eV from measured ones on average (21% of the mean depth), though both in gaps of over 3.5 eV were 0.8 eV too high. Formation energies were checked only for 8 interstitial 3d metals in Si, and were 0.43 eV (16%) from measured ones on average, and mostly too low.", "formation_energies": "They are VASP's, all lowered by 0.03 eV, which is our DFT code's difference from it on single points at a charge of −2, each with its own elements. That is because VASP's PAW files here are lighter."}, "values": {"host_band_gap_in_HSE06_eV": 3.88, "stable_charges": [2, 0, -1, -2, -4], "transition_levels": [{"charges": "+2/0", "above_valence_band_eV": 0.21, "below_conduction_band_eV": 3.67}, {"charges": "0/-1", "above_valence_band_eV": 1.05, "below_conduction_band_eV": 2.83}, {"charges": "-1/-2", "above_valence_band_eV": 1.1, "below_conduction_band_eV": 2.78}, {"charges": "-2/-4", "above_valence_band_eV": 3.61, "below_conduction_band_eV": 0.27}], "formation_energy_with_fermi_level_at_valence_band_top_eV": {"+2": 1.21, "+1": 1.76, "0": 1.63, "-1": 2.68, "-2": 3.78, "-3": 7.93, "-4": 11.01}, "formation_energy_with_fermi_level_in_mid_gap_eV": -0.1, "growth_for_these_energies": {"favours_the_defect": "most", "chemical_potentials_from_elements_at_0_K_eV": {"Ni": -1.31, "Ti": -8.05}, "in_equilibrium_with": ["the phases into which the crystal would decompose, in its place", "O₂ gas at 1000 K and 1 bar", "solid NiO from the Materials Project", "solid PbO from the Materials Project", "solid PbTiO₃ from the Materials Project"]}, "unpaired_electrons": {"+2": 0, "0": 0, "-1": 1, "-2": 2, "-4": 0}, "capture_of_a_carrier": {"charge_before": -1, "captures": "electron", "zero_phonon_line_eV": 2.78, "relaxation_energy_eV": 1.02, "mean_phonon_energy_meV": 69, "huang_rhys_factor": null, "classical_barrier_to_nonradiative_capture_eV": 0.75, "emission_peak_if_radiative_eV": 1.76, "emission_width_at_300_K_eV": 0.67}, "further_charges_may_be_stable": true}, "bader_charges": {"method": "Bader's partition of r²SCAN's density in our DFT code, on VASP's structures and spins, in units of e. They are usually much smaller than formal charges.", "by_the_cell's_charge": {"+2": {"guest": 1.59, "atom_that_it_replaces": 2.35, "nearest_neighbours": [{"element": "O", "count": 6, "mean_charge": -0.96, "in_the_perfect_crystal": -1.3}]}, "0": {"guest": 1.59, "atom_that_it_replaces": 2.35, "nearest_neighbours": [{"element": "O", "count": 6, "mean_charge": -1.18, "in_the_perfect_crystal": -1.3}]}, "−1": {"guest": 1.48, "atom_that_it_replaces": 2.35, "nearest_neighbours": [{"element": "O", "count": 6, "mean_charge": -1.25, "in_the_perfect_crystal": -1.3}]}, "−2": {"guest": 1.31, "atom_that_it_replaces": 2.35, "nearest_neighbours": [{"element": "O", "count": 6, "mean_charge": -1.31, "in_the_perfect_crystal": -1.3}]}, "−4": {"guest": 0.46, "atom_that_it_replaces": 2.35, "nearest_neighbours": [{"element": "O", "count": 2, "mean_charge": -1.27, "in_the_perfect_crystal": -1.29}]}}}, "second_code": {"method": "Our DFT code repeated the stable states in r²SCAN as single points on VASP's structures and spins, with its own PAW files and its own energies of the elements. It then searched each for a lower electronic state, with the spin free and the atoms held. The structures, the band edges, any change in a larger supercell and any hydrogen-like estimate are taken from the first calculation, so those aren't checked.", "levels_above_valence_band": {"(+2/0)": {"VASP_eV": 0.21, "dft_eV": 0.24, "difference_as_percent_of_the_gap": 0.8}, "(0/−1)": {"VASP_eV": 1.05, "dft_eV": 1.04, "difference_as_percent_of_the_gap": -0.2}, "(−1/−2)": {"VASP_eV": 1.1, "dft_eV": 1.09, "difference_as_percent_of_the_gap": -0.3}, "(−2/−4)": {"VASP_eV": 3.61, "dft_eV": 3.6, "difference_as_percent_of_the_gap": -0.4}}, "formation_energy_from_the_elements_in_mid_gap": {"VASP_eV": 6.68, "dft_eV": 6.64, "difference_as_percent": -0.5}, "search_by_charge": {"+2": "It found no state more than 0.05 eV lower.", "0": "It found no state more than 0.05 eV lower.", "−1": "It found no state more than 0.05 eV lower.", "−2": "It found no state more than 0.05 eV lower.", "−4": "It found no state more than 0.05 eV lower."}}, "g0w0": {"method": "Our DFT code ran G₀W₀ from r²SCAN, without spin–orbit coupling, on the host's own cell, with a k-mesh of 4×4×4, and on the defect's closed shells, with the supercell's 60 sites and one k-point. A closed shell's quasiparticle gives the level with the atoms held, and our own code corrects that for the cell's size, taking its charge as a point. VASP's energy of the relaxation that follows is added where an electron leaves, and subtracted where one arrives. A level that takes several electrons at once is the mean of its steps. These levels weren't converged in the cell's size or checked against measurements, and a d or f level can depend strongly on the functional from which G₀W₀ starts.", "host's_gap_eV": 4.11, "levels": {"(0/−1)": {"r²SCAN's_level_as_percent_of_HSE06's_gap": 27, "G₀W₀'s_level_above_its_valence_band_eV": 1.27, "as_percent_of_its_gap": 31, "steps": [{"from_charge": 0, "to_charge": -1, "G₀W₀'s_level_with_the_atoms_held_eV": 2.21, "r²SCAN's_relaxation_energy_eV": 0.98, "change_in_a_larger_supercell_eV": 0.04}]}}}}, "HSE06": {"method": {"name": "HSE06 supercell at one k-point, with the atoms relaxed from where r²SCAN left them after a search in PBEsol, and also from where the other hybrid did, and corrected for its size, with r²SCAN's changes of energy in a larger supercell of 130 atoms", "program": "Our DFT code, after the semilocal runs in VASP 6.6.1, with our own scripts for the search, the relaxations and the size correction", "known_error": "As it's run here, against 45 measured levels of 3d metals on a site (19 in Si or Ge), this method was 0.18 eV off on average, or 16% of the gap (101% at worst), where guessing mid-gap is 24% off. Any that it didn't find in the gap (7) count as at its edge. That missed our pass mark, since it often mistook the change from one guest to another. As it's run here, 30 levels of 3d metals were 0.18 eV from measured ones on average, or 21% of their mean depth. Any that it didn't find in the gap (5) count as at its edge. The tests of the method as it's run here weren't blind: the calculation, and our rules for which values count, were refined after results on those cases had been seen, though nothing was fitted to them."}, "values": {"host_band_gap_eV": 3.92, "stable_charges": [2, -1, -2, -4], "further_charges_may_be_stable": true, "transition_levels": [{"charges": "+2/-1", "above_valence_band_eV": 0.42, "below_conduction_band_eV": 3.5}, {"charges": "-1/-2", "above_valence_band_eV": 0.48, "below_conduction_band_eV": 3.44}, {"charges": "-2/-4", "above_valence_band_eV": 3.85, "below_conduction_band_eV": 0.07}]}, "second_code": {"method": "For a random sample, VASP repeated this study in HSE06 with its own PAW files, from the same structures of r²SCAN's, which it relaxed. It shares the host's gap, the step from the supercell's k-point to the valence-band top, the permittivity and r²SCAN's changes in a larger supercell. It tried only the spins that r²SCAN had, and made no search for a lower state.", "levels_above_valence_band": {"(+2/−1)": {"dft_eV": 0.42, "VASP_eV": 0.4, "difference_as_percent_of_the_gap": -0.6}, "(−1/−2)": {"dft_eV": 0.48, "VASP_eV": 0.48, "difference_as_percent_of_the_gap": -0.1}, "(−2/−4)": {"dft_eV": 3.85, "VASP_eV": 3.88, "difference_as_percent_of_the_gap": 0.8}}, "formation_energy_from_the_elements_in_mid_gap": {"dft_eV": 5.86, "VASP_eV": 5.71, "difference_as_percent": -2.4}}}, "DD-RSH-CAM": {"method": {"name": "DD-RSH-CAM supercell at one k-point, with the atoms relaxed from where r²SCAN left them after a search in PBEsol, and also from where the other hybrid did, and corrected for its size, with r²SCAN's changes of energy in a larger supercell of 130 atoms", "program": "Our DFT code, after the semilocal runs in VASP 6.6.1, with our own scripts for the search, the relaxations and the size correction", "known_error": "As it's run here, against 42 measured levels of 3d metals on a site (19 in Si or Ge), this method was 0.23 eV off on average, or 19% of the gap (89% at worst), where guessing mid-gap is 24% off. Any that it didn't find in the gap (7) count as at its edge. That missed our pass mark, since it often mistook the change from one guest to another. It gave no value for 3 more. As it's run here, 27 levels of 3d metals were 0.44 eV from measured ones on average, or 51% of their mean depth. We count that as a miss. Any that it didn't find in the gap (7) count as at its edge. It gave no value for 3 more, which may be the harder ones. The tests of the method as it's run here weren't blind: the calculation, and our rules for which values count, were refined after results on those cases had been seen, though nothing was fitted to them."}, "values": {"host_band_gap_eV": 4.42, "stable_charges": [2, -2], "transition_levels": [{"charges": "+2/-2", "above_valence_band_eV": 0.62, "below_conduction_band_eV": 3.8}], "further_charges_may_be_stable": true}, "second_code": {"method": "For a random sample, VASP repeated this study in DD-RSH-CAM with its own PAW files, from the same structures of r²SCAN's, which it relaxed. It shares the host's gap, the step from the supercell's k-point to the valence-band top, the permittivity and r²SCAN's changes in a larger supercell. It tried only the spins that r²SCAN had, and made no search for a lower state.", "no_value": "Its levels aren't settled, since not every run finished soundly."}}}, "formation_energy_from_the_elements_in_mid_gap": {"about": "The guest comes from its element at 0 K, and any atom that it replaces returns to its own, so no compound limits their chemical potentials. The Fermi level is in the middle of HSE06's gap, and each method has its own lowest charge there. The elements have r²SCAN's structures and magnetic orders in each method, but for weak moments and moves worth under 0.05 eV, and any change that r²SCAN found in a larger supercell is added in each. Unless it's noted otherwise, the r²SCAN and rev-vdW-DF2 values are VASP's, shifted by our DFT code's difference from it on single points in r²SCAN. The HSE06 value comes from the same code and supercells as its levels, with no dispersion forces. The rev-vdW-DF2 value comes from single points in VASP on r²SCAN's structures and spins, at each charge within 0.5 eV of the lowest in r²SCAN. HSE06's and rev-vdW-DF2's formation energies haven't been checked against measurements. HSE06's value rests on elemental Ni and Ti, and a hybrid is poorly suited to a magnetic metal.", "r²SCAN": {"program": "VASP, shifted towards our DFT code", "charge": -2, "energy_eV": 6.64}, "HSE06": {"program": "our DFT code", "charge": -2, "energy_eV": 5.86, "by_charge_with_fermi_level_at_valence_band_top_eV": {"+2": 8.02, "−1": 9.29, "−2": 9.78, "−4": 17.48}}, "rev-vdW-DF2": {"program": "VASP, shifted towards our DFT code", "charge": -2, "energy_eV": 7.08}, "agreement": {"on_the_sign": "they agree", "spread_eV": 1.22, "spread_as_percent_of_the_mean_size": 19}}, "explaining_quantities": {"about": "These are for the first supercell, and the charges that came out stable, except those whose energy is only an estimate. Each functional relaxes from the last one's structure, and stops once it's predicted to gain under 8 meV more (16 in r²SCAN, after its first step), so distances may be a few hundredths of an Å off its own minimum, or still the last one's. One k-point can split bonds that should be equal, by as much as 6% for a soft centre in a narrow gap, and so a splitting of that size doesn't show a real distortion. A guest's move off its site may be false too. Orbitals are Kohn–Sham ones at the supercell's one k-point, which misses the band edges, and count from that functional's own valence-band top with no correction for the cell's charge, so they aren't transition levels. The nearest atoms needn't all be bonded.", "host_band_edges_on_r²SCAN's_structure_with_the_mean_potentials_aligned": {"r²SCAN": {"valence_band_top_eV": 0.0, "conduction_band_bottom_eV": 2.99}, "HSE06": {"valence_band_top_eV": -0.43, "conduction_band_bottom_eV": 3.45}}, "host_static_permittivity_in_r²SCAN_principal_values": [30.0, 177.4, 177.4], "r²SCAN": {"moments_and_shares": "within VASP's atomic spheres", "nearest_atoms_of_the_replaced_atom_Å": {"O": [1.9, 1.9, 1.91, 2.07, 2.07, 2.07]}, "by_charge": {"+2": {"nearest_atoms_Å": {"O": [1.84, 1.84, 1.85, 1.85, 1.89, 1.89]}, "guest_off_its_site_Å": 0.32, "largest_move_of_a_host_atom_Å": 0.75, "the_cell's_moment_μB": 0, "highest_filled_orbital": {"eV": -0.19, "percent_on_the_guest": 3}, "lowest_empty_orbital": {"eV": 1.15, "percent_on_the_guest": 56}}, "0": {"nearest_atoms_Å": {"O": [1.9, 1.91, 1.91, 1.92, 1.92, 1.93]}, "guest_off_its_site_Å": 0.14, "largest_move_of_a_host_atom_Å": 0.29, "the_cell's_moment_μB": 0, "highest_filled_orbital": {"eV": -0.18, "percent_on_the_guest": 4}, "lowest_empty_orbital": {"eV": 1.18, "percent_on_the_guest": 55}}, "-1": {"nearest_atoms_Å": {"O": [1.91, 1.91, 1.94, 1.96, 2.08, 2.08]}, "guest_off_its_site_Å": 0.13, "largest_move_of_a_host_atom_Å": 0.31, "the_cell's_moment_μB": 1, "moment_on_the_guest_μB": 0.9, "highest_filled_orbital": {"eV": 0.22, "percent_on_the_guest": 45}, "lowest_empty_orbital": {"eV": 1.06, "percent_on_the_guest": 53}}, "-2": {"nearest_atoms_Å": {"O": [2.04, 2.05, 2.05, 2.06, 2.07, 2.09]}, "guest_off_its_site_Å": 0.08, "largest_move_of_a_host_atom_Å": 0.24, "the_cell's_moment_μB": 2, "moment_on_the_guest_μB": 1.66, "highest_filled_orbital": {"eV": 0.48, "percent_on_the_guest": 80}, "lowest_empty_orbital": {"eV": 3.16, "percent_on_the_guest": 2}}, "-4": {"nearest_atoms_Å": {"O": [1.83, 2.3, 2.74], "Pb": [2.62, 2.66]}, "guest_off_its_site_Å": 1.19, "largest_move_of_a_host_atom_Å": 0.63, "the_cell's_moment_μB": 0, "highest_filled_orbital": {"eV": 1.62, "percent_on_the_guest": 60}, "lowest_empty_orbital": {"eV": 3.19, "percent_on_the_guest": 0}}}}, "HSE06": {"moments_and_shares": "Hirshfeld's and Voronoi's, in our DFT code", "nearest_atoms_of_the_replaced_atom_Å": {"O": [1.88, 1.88, 1.89, 2.09, 2.09, 2.09]}, "by_charge": {"+2": {"nearest_atoms_Å": {"O": [1.84, 1.84, 1.88, 1.88]}, "guest_off_its_site_Å": 0.36, "largest_move_of_a_host_atom_Å": 0.76, "the_cell's_moment_μB": 0, "highest_filled_orbital": {"eV": -0.2, "percent_on_the_guest": 1}, "lowest_empty_orbital": {"eV": 2.26, "percent_on_the_guest": 53}}, "-1": {"nearest_atoms_Å": {"O": [1.9, 1.92, 1.93, 1.96, 2.1, 2.11]}, "guest_off_its_site_Å": 0.16, "largest_move_of_a_host_atom_Å": 0.31, "the_cell's_moment_μB": 1, "moment_on_the_guest_μB": 0.94, "highest_filled_orbital": {"eV": -0.24, "percent_on_the_guest": 1}, "lowest_empty_orbital": {"eV": 1.94, "percent_on_the_guest": 50}}, "-2": {"nearest_atoms_Å": {"O": [2.06, 2.06, 2.06, 2.09, 2.1, 2.12]}, "guest_off_its_site_Å": 0.09, "largest_move_of_a_host_atom_Å": 0.23, "the_cell's_moment_μB": 2, "moment_on_the_guest_μB": 1.72, "highest_filled_orbital": {"eV": -0.24, "percent_on_the_guest": 8}, "lowest_empty_orbital": {"eV": 4.14, "percent_on_the_guest": 1}}, "-4": {"nearest_atoms_Å": {"O": [1.81, 2.34, 2.77], "Pb": [2.59, 2.68]}, "guest_off_its_site_Å": 1.18, "largest_move_of_a_host_atom_Å": 0.62, "the_cell's_moment_μB": 0, "highest_filled_orbital": {"eV": 1.77, "percent_on_the_guest": 46}, "lowest_empty_orbital": {"eV": 4.13, "percent_on_the_guest": 0}}}}, "DD-RSH-CAM": {"moments_and_shares": "Hirshfeld's and Voronoi's, in our DFT code", "nearest_atoms_of_the_replaced_atom_Å": {"O": [1.88, 1.88, 1.88, 2.09, 2.09, 2.09]}, "by_charge": {"+2": {"nearest_atoms_Å": {"O": [1.85, 1.89, 1.95, 2.05, 2.18]}, "guest_off_its_site_Å": 0.49, "largest_move_of_a_host_atom_Å": 1.61, "the_cell's_moment_μB": 4, "moment_on_the_guest_μB": 2.36, "highest_filled_orbital": {"eV": -0.18, "percent_on_the_guest": 1}, "lowest_empty_orbital": {"eV": 2.49, "percent_on_the_guest": 2}}, "-2": {"nearest_atoms_Å": {"O": [2.06, 2.06, 2.07, 2.1, 2.11, 2.14]}, "guest_off_its_site_Å": 0.08, "largest_move_of_a_host_atom_Å": 0.21, "the_cell's_moment_μB": 2, "highest_filled_orbital": {"eV": -0.25, "percent_on_the_guest": 1}, "lowest_empty_orbital": {"eV": 4.8, "percent_on_the_guest": 0}}}}}, "structure": {"host": {"relaxed_in": "r²SCAN", "relaxed_by": "our DFT code", "cell": {"a": 5.734, "c": 14.243}, "sites": [["Pb", "3a", 0, 0, 0], ["Pb", "3a", 0, 0, 0.4975], ["Zr", "3a", 0, 0, 0.7297], ["Ti", "3a", 0, 0, 0.2297], ["O", "9b", 0.1667, 0.8333, 0.2936], ["O", "9b", 0.1768, 0.8232, 0.7988]], "starting_structure": "a calculated one from the Materials Project"}, "defect_in_r²SCAN": {"supercell_vectors_Å": [[5.734, -6.621, -4.748], [-2.867, 8.276, -4.748], [5.734, 6.621, 4.748]], "the_16_nearest_atoms_from_the_guest_by_charge_Å": {"+2": [["O", -1.3, 0.73, -1.07], ["O", 1.3, 0.71, -1.09], ["O", 0.75, -0.96, 1.39], ["O", -0.71, -0.96, 1.42], ["O", 0.01, 1.55, 1.08], ["O", -0.02, -1.54, -1.09], ["Pb", 0.01, -0.1, -3.12], ["Pb", -0.02, 3.05, -0.8], ["Pb", 3.14, -1.94, -0.77], ["Pb", 3.0, 1.51, 1.74], ["Pb", -3.0, 1.53, 1.73], ["Pb", -3.15, -1.98, -0.79], ["Zr", -2.91, 1.45, -2.09], ["Zr", 2.91, 1.48, -2.07], ["Zr", 0.0, -3.33, -2.03], ["Zr", 0.0, 3.04, 2.54]], "0": [["O", 1.34, -0.83, 1.06], ["O", -1.39, -0.79, 1.04], ["O", 0.03, 1.6, 1.05], ["O", -0.01, -1.52, -1.17], ["O", 1.37, 0.75, -1.12], ["O", -1.29, 0.8, -1.19], ["Pb", -0.11, -0.01, -3.23], ["Pb", -0.1, 3.16, -0.8], ["Pb", 2.79, -1.58, -0.79], ["Pb", -2.86, -1.51, -0.84], ["Pb", 0.15, -3.08, 1.49], ["Pb", 2.71, 1.56, 1.53], ["Pb", -2.83, 1.69, 1.58], ["Pb", 0.24, -0.06, 3.88], ["Zr", 2.86, 1.65, -2.26], ["Zr", -0.03, -3.31, -2.24]], "-1": [["O", 1.38, -0.82, 1.04], ["O", -1.32, 0.77, -1.15], ["O", 0.12, 1.63, 1.04], ["O", 0.03, -1.55, -1.2], ["O", 1.42, 0.79, -1.29], ["O", -1.48, -0.95, 1.12], ["Pb", 0.18, -0.01, -3.19], ["Pb", 2.71, -1.6, -0.84], ["Pb", 0.14, 3.17, -0.81], ["Pb", -2.85, -1.51, -0.77], ["Pb", -0.05, -3.01, 1.48], ["Pb", 2.62, 1.55, 1.5], ["Pb", -2.88, 1.68, 1.58], ["Pb", 0.08, 0.15, 3.87], ["Zr", -2.79, 1.69, -2.23], ["Zr", -0.06, -3.33, -2.26]], "-2": [["O", -1.49, -0.88, 1.07], ["O", 1.5, -0.88, 1.07], ["O", -0.01, 1.75, 1.07], ["O", 1.39, 0.78, -1.31], ["O", -1.41, 0.78, -1.31], ["O", -0.01, -1.63, -1.32], ["Pb", -0.01, -0.02, -3.15], ["Pb", -2.68, -1.52, -0.84], ["Pb", 2.7, -1.56, -0.82], ["Pb", 0.0, 3.14, -0.8], ["Pb", 0.0, -3.07, 1.5], ["Pb", 2.69, 1.54, 1.5], ["Pb", -2.7, 1.58, 1.53], ["Pb", 0.01, 0.02, 3.88], ["Zr", 2.88, 1.66, -2.32], ["Zr", -2.89, 1.71, -2.31]], "-4": [["O", -1.81, 0.02, -0.17], ["O", 1.83, -0.1, -0.06], ["O", 0.01, 2.3, 0.0], ["Pb", 0.13, -2.59, 0.34], ["Pb", 0.26, 0.49, 2.6], ["O", 0.09, -1.12, -2.5], ["Zr", -2.71, -1.08, 1.33], ["O", -1.31, 1.34, -2.62], ["O", 1.54, 1.36, -2.55], ["Pb", -2.44, -0.77, -2.17], ["O", 1.41, -1.94, 2.36], ["O", -1.29, -2.11, 2.36], ["Pb", 2.61, -0.81, -2.06], ["Pb", -2.62, 2.24, 0.35], ["Zr", 3.02, -1.18, 1.35], ["Pb", 2.84, 2.07, 0.36]]}}}, "notes": {"on all the methods": ["Charges from +2 to −4 were calculated, in a supercell of 60 atoms whose images lie 10.0 Å apart. There, at one mean-value k-point, away from Γ, VASP relaxed 161 defect structures with PBEsol, and then, with r²SCAN, the best at each charge that the defect held. A relaxation stops, often at its first step in the second functional, once it is predicted to gain under 4 meV more in the first or 8 meV in the second (16 after its first step), and that gain is counted. One that runs out of steps may have up to 50 meV left. The size correction (after Kumagai and Oba) uses a static permittivity of 30 to 177 by axis. Of the structures in PBEsol, 72 began from random distortions, at charges of +2, +1, 0, −1, −2 and −4. Where PBEsol left other forms near the best there, the lowest few were relaxed in r²SCAN too. Next, twelve in PBEsol began from the best structure of a nearby charge. Last, at +1 and 0, 25 in PBEsol began with two of the host's O atoms joined. That stage found no clearly lower state that is counted. Since the first supercell's size can decide between close structures, three more of them, at charges of −2 and −4, were relaxed in r²SCAN in a larger one too. No clearly lower state came of that.", "Only the nearest neighbours are listed, so longer bonds may be left out.", "Every value leaves out spin–orbit coupling, which in r²SCAN narrows the host's gap by 0.03 eV (1%).", "The host was relaxed with its symmetry kept. On a coarser k-mesh that both codes took, VASP's gap with the supercell's PAW files differs from our DFT code's in HSE06 by −0.056 eV (−1.4%), and in DD-RSH-CAM by +0.013 eV (+0.3%). The conduction-band bottom is set by our DFT code's gap, so depths below it from VASP's cells would change by as much against VASP's own.", "DD-RSH-CAM's share of exact exchange comes from the electronic permittivity in r²SCAN, and wasn't made self-consistent. Fitted to the screening in the random-phase approximation on r²SCAN's bands, its inverse range is 1.40 Å⁻¹.", "The search can still miss a lower structure. In 91 settled defects of a random sample, twelve further random starting structures at each charge that they held lowered the least energy at some Fermi level by over 0.1 eV in 11, in r²SCAN's first supercell. The median of those falls was 0.4 eV (17% of the gap), and the largest 1.9 eV. Counting unstable charges too, 27 of 424 states fell by over 0.1 eV. This record's values include no such further random structures.", "To scale any error here, 0.1 eV is 2.6% of this crystal's gap in HSE06. The tests and other runs of ours that the methods' notes cite mostly used earlier builds of the programs."], "on r²SCAN": ["Aligned by the mean electrostatic potential, HSE06's valence-band top lies 0.43 eV below r²SCAN's, and its conduction-band bottom 0.46 eV above r²SCAN's, whose gap is 2.99 eV with the supercell's settings. Unless it is said below, a deep level stays put while those edges move, so its depth changes by that edge's shift.", "With r²SCAN, VASP also relaxed the states that are stable or nearly so in a larger supercell, of 130 atoms whose images lie 12.8 Å apart, and corrected them likewise. That changed their energies by +0.08 eV at +2, −0.03 eV at +1, 0.00 eV at 0, +0.04 eV at −1, +0.04 eV at −2, −0.11 eV at −3 and −0.01 eV at −4. The results include those changes, while the structures and the relaxation that follows a capture are the first cell's. Any other charge takes the change of the nearest one that was repeated. Counting from the valence-band top, the first cell alone gave (+2/0) at 0.25 eV; (0/−1) at 1.01 eV; (−1/−2) at 1.09 eV; (−2/−4) at 3.64 eV.", "The level (+2/0) takes more than one electron at once (negative U), and there the charge +1 lies 0.34 eV higher. The level (−2/−4) takes more than one electron at once (negative U), and there the charge −3 lies 0.53 eV higher.", "At a charge of −2, with two unpaired electrons and 82% of the atoms' spin on one Ni, it has 6 O at 2.04 to 2.09 Å, where Ti had 6 O at 1.89 to 2.09 Å. At a charge of −1, with one unpaired electron and 75% of the atoms' spin on one Ni, it has 6 O at 1.91 to 2.08 Å, where Ti had 6 O at 1.89 to 2.09 Å. At a charge of 0, it has 6 O at 1.90 to 1.93 Å, where Ti had 6 O at 1.89 to 2.09 Å. At a charge of +2, it has 6 O at 1.84 to 1.89 Å, where Ti had 6 O at 1.89 to 2.09 Å, and lies 0.3 Å off the site, and 2 O atoms have moved 0.7 to 0.8 Å off their sites, and two O have formed a bond of 1.46 Å.", "These energies put the crystal 31 meV per atom above its competing phases of other formulas, so it is taken as level with them, which narrows the chemical potentials' range or fixes them.", "At a charge of −1 the defect can capture an electron from the conduction-band bottom, which frees 2.78 eV. The atoms then move, by 7.7 amu^½ Å in mass-weighted distance, and give 1.02 eV to phonons, so the emission peaks at 1.76 eV. Of that relaxation, 0.33 eV is the correction for the cell's size, mostly for the ions' polarisation beyond it. The motion and its forces are only those within the cell. By the forces that set off that motion, the phonons' mean energy is 69 meV. That makes the band 0.63 eV wide at half its height in the cold, and 0.67 eV at 300 K. The two states' parabolas cross 0.75 eV up, which is the classical barrier to capture without light. Any error in HSE06's gap passes into these energies. Stiff modes rule the phonons' mean energy, and far softer ones the atoms' motion, so that Huang–Rhys factor can't be trusted. This isn't the light of a transition within Ni's own d or f shells, which wasn't calculated. The electron is taken from its band's edge, though by this method it first traps itself in this crystal, by 0.39 eV, which would lower the zero-phonon line by as much. In our tests of an earlier version of this method in GaN, emission peaks were 0.15 to 0.9 eV too low, or 4 to 26% of its gap.", "Where Ni has a partly filled d or f shell, its levels are less sure, since r²SCAN misplaces such a shell. That near the valence-band top, and at so high a charge, (+2/0) may not lie in the gap at all, given the error of the correction for the cell's size. That near the conduction-band bottom, and at so high a charge, (−2/−4) may not lie in the gap at all, given the error of the correction for the cell's size.", "O₂ is taken as no richer than at 1000 K and 1 bar, and all else is at 0 K. With the Fermi level less than 1.99 eV below the conduction-band bottom its energy is below zero, so it would form until it had pushed the Fermi level back.", "The level (+2/0) lies inside r²SCAN's own valence band, and would leave the gap if it moved with that edge to HSE06's. The level (−2/−4) lies inside r²SCAN's own conduction band, and would leave the gap if it moved with that edge to HSE06's. By this method, the last electron at a charge of −4 is bound hardly more deeply, if at all, than one that traps itself in the perfect crystal, which gains 0.39 eV with its self-interaction avoided. So it may belong or pass to the host, and that charge may not be stable. The charge −1 is stable by only 0.02 eV, which is within this method's error, so it may not be stable at all. In such a compound of Pb and Ti, HSE06's gap may be too wide as well as too narrow, and the levels' depths err with it. The edges' error also passes into the formation energies of charged states, and of those with a shallow or localised carrier.", "The search didn't go past a charge of +2, at which two O are bonded to each other. Such a state can often take a further hole, so a higher charge may be stable.", "At a charge of +2, some of the holes are in a bond between the host's own O atoms. In r²SCAN the lowest such bond that we found in the perfect crystal, calculated likewise, has its own level (+2/0) 0.07 eV above the valence-band top. To move two of the defect's holes into one far away would cost 0.28 eV at +2.", "The chemical potentials rest on energies at 0 K in r²SCAN, by our DFT code, of the elements, the host and any competing phases, each relaxed within its symmetry and searched for lower magnetic states in small cells. Those phases were picked from lists of known and predicted crystals by earlier calculations and learned potentials' estimates, so one may have been missed. Unmeasured cells that seem to be only the host with a little of the guest weren't counted."], "on HSE06": ["Our DFT code then relaxed the perfect cell and 13 of the defect's structures in HSE06, on the same lattice. The perfect cell's atoms moved by up to 0.04 Å, which gained 0.07 eV, and the defect's structures were given the same moves beforehand. The valence-band top and the gap of 3.92 eV are HSE06's by our DFT code for the crystal's own cell, whose atoms were relaxed likewise, but on a k-mesh and with its symmetry kept. That widened the gap by 0.04 eV.", "At each structure's end our DFT code searched for a lower electronic state, with the net spin free. The atoms were held in that search, so it can miss a state that is lower only once they have moved. For the states that count it found none more than 0.03 eV lower.", "At a charge of +2 the defect was also relaxed from the structure and spin that it has in DD-RSH-CAM, which gave no clearly lower state that it holds tightly. At a charge of +1 the defect was also relaxed from the structure and spin that it has in DD-RSH-CAM, which gave no clearly lower state that it holds tightly. At a charge of 0 the defect was also relaxed from the structure and spin that it has in DD-RSH-CAM, which gave no clearly lower state that it holds tightly. At a charge of −1 the defect was also relaxed from the structure and spin that it has in DD-RSH-CAM, which gave no clearly lower state that it holds tightly.", "With r²SCAN, VASP also relaxed the states that are stable or nearly so in a larger supercell, of 130 atoms whose images lie 12.8 Å apart, and corrected them likewise. That changed their energies by +0.08 eV at +2, −0.03 eV at +1, 0.00 eV at 0, +0.04 eV at −1, +0.04 eV at −2, −0.11 eV at −3 and −0.01 eV at −4. HSE06 wasn't run in that cell, and its energies at those charges are given the same changes. Any other charge takes the change of the nearest one that was repeated.", "As the Fermi level rises through the gap, the defect's charge goes from +2 to −1, then −2, then −4. (+2/−1) lies 0.42 eV above the valence-band top and 3.50 eV below the conduction-band bottom. It takes more than one electron at once (negative U), and there the charge +1 lies 0.46 eV higher and 0 lies 0.03 eV higher. (−1/−2) lies 0.48 eV above the valence-band top and 3.44 eV below the conduction-band bottom. (−2/−4) lies 3.85 eV above the valence-band top and 0.07 eV below the conduction-band bottom. It takes more than one electron at once (negative U), and there the charge −3 lies 0.34 eV higher.", "Counting from the valence-band top, the study from r²SCAN's energies, in HSE06's gap of 3.88 eV on r²SCAN's structure, has (+2/0) at 0.21 eV; (0/−1) at 1.05 eV; (−1/−2) at 1.10 eV; (−2/−4) at 3.61 eV.", "At a charge of −2, with two unpaired electrons and 86% of the atoms' spin on one Ni, it has 6 O at 2.06 to 2.12 Å, where Ti had 6 O at 1.87 to 2.11 Å. At a charge of −1, with one unpaired electron and 77% of the atoms' spin on one Ni, it has 6 O at 1.90 to 2.11 Å, where Ti had 6 O at 1.87 to 2.11 Å. At a charge of −4, it has 2 O at 1.81 Å, where Ti had 6 O at 1.87 to 2.11 Å (of which 4 O are now 2.34 to 3.29 Å away), and lies 1.2 Å off the site.", "The defect's own relaxation in HSE06 gained 0.07 eV at +2, 0.05 eV at +1, 0.04 eV at 0, 0.03 eV at −1, 0.04 eV at −2, 0.08 eV at −3 and 0.07 eV at −4.", "The following capture's numbers are only for information, and aren't settled, since one of its two states isn't counted as stable. At a charge of +2 the defect can capture an electron from the conduction-band bottom, which frees 3.04 eV. The atoms then move, by 15.5 amu^½ Å in mass-weighted distance, and give 0.65 eV to phonons, so the emission peaks at 2.38 eV. Of that relaxation, 0.28 eV is the correction for the cell's size, mostly for the ions' polarisation beyond it. The motion and its forces are only those within the cell. Any error in HSE06's gap passes into these energies. So this capture's relaxation probably includes a step from one well to another, which one pair of parabolas doesn't describe, and no phonon energy, Huang–Rhys factor, barrier or width is given. This capture is at the level (+2/+1), 0.88 eV above the valence-band top and 3.04 eV below the conduction-band bottom. That isn't among the levels above, since the state at a charge of +1 misses being stable by 0.46 eV where it comes nearest. In that state, with one unpaired electron, it has 6 O at 1.87 to 1.92 Å, where Ti had 6 O at 1.87 to 2.11 Å.", "Where Ni has a partly filled d or f shell, its levels are less sure, since its starting structures and spins come from semilocal functionals, and a hybrid too can misplace such a shell. That near the conduction-band bottom, and at so high a charge, (−2/−4) may not lie in the gap at all, given the error of the correction for the cell's size.", "In the study in r²SCAN, the last electron at a charge of −4 is bound hardly more deeply, if at all, than one that traps itself in the perfect crystal, which gains 0.39 eV with its self-interaction avoided. So it may belong or pass to the host, and that charge may not be stable. In such a compound of Pb and Ti, HSE06's gap may be too wide as well as too narrow, and the levels' depths err with it.", "At a charge of +2, some of the holes are in a bond between the host's own O atoms. In HSE06 the lowest such bond that we found in the perfect crystal, calculated likewise, has its own level (+2/0) 0.20 eV above the valence-band top. To move two of the defect's holes into one far away would cost 0.48 eV at +2."], "on DD-RSH-CAM": ["Our DFT code then relaxed the perfect cell and 14 of the defect's structures in DD-RSH-CAM, on the same lattice. The perfect cell's atoms moved by up to 0.06 Å, which gained 0.17 eV, and the defect's structures were given the same moves beforehand. The valence-band top and the gap of 4.42 eV are DD-RSH-CAM's by our DFT code for the crystal's own cell, whose atoms were relaxed likewise, but on a k-mesh and with its symmetry kept. That widened the gap by 0.05 eV. DD-RSH-CAM's share of exact exchange falls from 100% at short range to 16% at long range, which is the inverse of the crystal's electronic permittivity, and is half way between at 0.3 Å. Where a band edge is made of d levels whose shell isn't full, DD-RSH-CAM's gap can be far too wide: by 1 to 3 eV in the monoxides from MnO to NiO (Liu et al., 2020, J. Phys.: Condens. Matter 32, 015502). In our tests it is 0.7 eV too wide in TiO₂, whose shell is empty, and in LiCoO₂, whose cobalt has no moment, it is 6.5 eV where HSE06 gives 4.2.", "At each structure's end our DFT code searched for a lower electronic state, with the net spin free. The atoms were held in that search, so it can miss a state that is lower only once they have moved. At a charge of +2 the state that counts is that search's, with four unpaired electrons, and lies 1.71 eV below the state with no net spin from which the search began, which is part of its gain on relaxing. At a charge of +1 the state that counts is that search's, with five unpaired electrons, and lies 0.19 eV below the state with one unpaired electron from which the search began, which is part of its gain on relaxing. At a charge of 0 the state that counts is that search's, with four unpaired electrons, and lies 1.85 eV below the state with no net spin from which the search began, which is part of its gain on relaxing. At a charge of −1 the state that counts is that search's, with three unpaired electrons, and lies 0.60 eV below the state with one unpaired electron from which the search began, which is part of its gain on relaxing. At a charge of −4 the state that counts is that search's, with opposed moments and no net spin, and lies 0.33 eV below the state with no net spin from which the search began, which is part of its gain on relaxing.", "At a charge of +2 the defect was also relaxed from the structure and spin that it has in HSE06, which gave no clearly lower state that it holds tightly. At a charge of 0 the defect was also relaxed from the structure and spin that it has in HSE06, which gave no clearly lower state that it holds tightly. At a charge of −1 the defect was also relaxed from the structure and spin that it has in HSE06, which gave no clearly lower state that it holds tightly. At a charge of −3 the defect was also relaxed from the structure and spin that it has in HSE06, which gave no clearly lower state that it holds tightly. At a charge of −4 the defect was also relaxed from the structure and spin that it has in HSE06, which gave no clearly lower state that it holds tightly.", "With r²SCAN, VASP also relaxed the states that are stable or nearly so in a larger supercell, of 130 atoms whose images lie 12.8 Å apart, and corrected them likewise. That changed their energies by +0.08 eV at +2, −0.03 eV at +1, 0.00 eV at 0, +0.04 eV at −1, +0.04 eV at −2, −0.11 eV at −3 and −0.01 eV at −4. DD-RSH-CAM wasn't run in that cell, and its energies at those charges are given the same changes. Any other charge takes the change of the nearest one that was repeated.", "As the Fermi level rises through the gap, the defect's charge goes from +2 to −2. (+2/−2) lies 0.62 eV above the valence-band top and 3.80 eV below the conduction-band bottom. It takes more than one electron at once (negative U), and there the charge +1 lies 0.18 eV higher, 0 lies 0.15 eV higher and −1 lies 0.19 eV higher.", "Counting from the valence-band top, the study from r²SCAN's energies, in HSE06's gap of 3.9 eV, has (+2/0) at 0.21 eV; (0/−1) at 1.05 eV; (−1/−2) at 1.10 eV; (−2/−4) at 3.61 eV. That puts (+2/0) 3.67 eV, (0/−1) 2.83 eV, (−1/−2) 2.78 eV and (−2/−4) 0.27 eV below HSE06's conduction-band bottom.", "At a charge of −2, with two unpaired electrons and 90% of the atoms' spin on one Ni, it has 6 O at 2.06 to 2.14 Å, where Ti had 6 O at 1.86 to 2.11 Å.", "The defect's own relaxation in DD-RSH-CAM gained 1.89 eV at +2, 2.05 eV at +1, 1.92 eV at 0, 0.68 eV at −1, 0.09 eV at −2, 0.37 eV at −3 and 0.54 eV at −4.", "The following capture's numbers are only for information, and aren't settled, since one of its two states isn't counted as stable. At a charge of +2 the defect can capture an electron from the conduction-band bottom, which frees 3.62 eV. The atoms then rearrange, by 13.4 amu^½ Å in mass-weighted distance, and give 3.11 eV to phonons, so the emission peaks at 0.51 eV. An atom moves by 1.5 Å or more, even to the nearest copy of the final structure. Any error in DD-RSH-CAM's gap passes into these energies. So this capture's relaxation may include a step from one well to another, which one pair of parabolas doesn't describe, and no phonon energy, Huang–Rhys factor, barrier or width is given. This capture is at the level (+2/+1), 0.80 eV above the valence-band top and 3.62 eV below the conduction-band bottom. That isn't among the levels above, since the state at a charge of +1 misses being stable by 0.18 eV where it comes nearest. In that state, with five unpaired electrons and 88% of the atoms' spin on one Ni and three O, it has 6 O at 2.01 to 2.04 Å, where Ti had 6 O at 1.86 to 2.11 Å.", "Where Ni has a partly filled d or f shell, its levels are less sure, since its starting structures and spins come from semilocal functionals, and a hybrid too can misplace such a shell.", "The search didn't go past a charge of +2, at which two O are bonded to each other. Such a state can often take a further hole, so a higher charge may be stable.", "The search can miss holes that are trapped on separate anions, and the hybrid was given a further start for them only where its notes say so, on one choice of atoms. So a state with several holes may lie lower than any here, by some tenths of an eV or more, which would move or add levels on the valence band's side.", "At a charge of +2, some of the holes are in a bond between the host's own O atoms. In DD-RSH-CAM the lowest such bond that we found in the perfect crystal, calculated likewise, has its own level (+2/0) 0.51 eV above the valence-band top. To move two of the defect's holes into one far away would cost 0.37 eV at +2."]}, "run_times": ["HSE06 single point, with a search for lower states, in our DFT code (60 atoms): 20 s on one H200.", "HSE06 relaxation, with a search for lower states, in our DFT code (60 atoms): 18 s on one H200.", "HSE06 band edges of the host in our DFT code (10 atoms): 26 s on 16 vCPUs (AMD EPYC).", "HSE06 relaxation of the host's own cell in our DFT code (10 atoms): 149 s on 8 vCPUs (Intel Xeon).", "HSE06 band edges of the host in our DFT code (10 atoms): 80 s on 8 vCPUs (Intel Xeon).", "HSE06 relaxation, with a search for lower states, in our DFT code, 14 runs (60 atoms): 714 to 4,515 s each on 8 vCPUs (AMD EPYC, Intel Xeon).", "DD-RSH-CAM single point, with a search for lower states, in our DFT code (60 atoms): 26 s on one H200.", "DD-RSH-CAM relaxation, with a search for lower states, in our DFT code (60 atoms): 20 s on one H100.", "DD-RSH-CAM band edges of the host in our DFT code (10 atoms): 46 s on 16 vCPUs (AMD EPYC).", "DD-RSH-CAM relaxation of the host's own cell in our DFT code (10 atoms): 126 s on 8 vCPUs (AMD EPYC).", "DD-RSH-CAM band edges of the host in our DFT code (10 atoms): 94 s on 8 vCPUs (AMD EPYC).", "DD-RSH-CAM relaxation, with a search for lower states, in our DFT code, 16 runs (60 atoms): 429 to 16,981 s each on 8 vCPUs (AMD EPYC, Intel Xeon).", "HSE06 single point, with a search for lower states, in our DFT code (60 atoms): 653 s on 8 vCPUs (Intel Xeon).", "DD-RSH-CAM single point, with a search for lower states, in our DFT code (60 atoms): 4,950 s on 8 vCPUs (Intel Xeon).", "HSE06 single point of a reference in our DFT code, 2 runs (1 to 2 atoms): 37 to 104 s each on 8 vCPUs (AMD EPYC).", "r²SCAN single point, with a search for lower states, in our DFT code, 6 runs (60 atoms): 34 to 259 s each on 8 vCPUs (AMD EPYC, Intel Xeon).", "r²SCAN single point of a reference in our DFT code, 2 runs (1 to 2 atoms): 5 to 6 s each on 8 vCPUs (AMD EPYC).", "G₀W₀ of the host in our DFT code (10 atoms): 34 s on 16 vCPUs (Intel Xeon).", "G₀W₀ of a doped supercell in our DFT code (60 atoms): 56 s on 16 vCPUs (AMD EPYC)."]}